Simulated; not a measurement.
{"material": "amorphous SiO₂/largely crystalline HfO₂ with an oxide layer of 75% Yb and 25% Ta", "family": "dipole layers between amorphous silica and largely crystalline hafnia", "design": {"dopant": "Yb", "codopant": "Ta", "share": 25}, "added_cations_1e14_per_cm2": {"Ta": 1.81, "Yb": 5.44}, "method": "Learned potentials made this structure. NEP89 quenched the two films, and PET-MAD relaxed them, and then, with every mass set to 25 u, melted the middle of the stack at 5000 K, held it at 3200 K for 4.5 ps, cooled it to 1400 K in 9 ps and then to 100 K, and relaxed it. r²SCAN in VASP at 420 eV (PAW, Γ point, dipole correction) then relaxed it for up to 12 steps, towards 0.12 eV/Å. Atoms tagged 0 stayed where the potentials put them, and those tagged 2 moved as one body. A threshold shift is the vacuum step of a blank, which is the same stack with a layer of HfO₂, less this stack's. The learned potential is poor for open 4f shells, so it melted Lu in place of Yb, and only the DFT relaxation tells the two apart. There Yb is trivalent, with its 4f electrons held in the core, so their levels are left out of the gap. Our DFT code has no PAW file of Eu, Gd or Yb with 4f in the core, so VASP calculated these cells. The undoped ones are our DFT code's.", "check_against_measurements": "This method missed its check: for six elements, differences between mean shifts were 0.32 V off, where 0.25 was allowed and predicting no change gives 0.44. That supports a large change's direction, and not its size. The other quantities are unchecked. No measured shift was compared for Yb.", "limits": "There is no silicon channel, gate metal or fixed charge, and the layer was put at the interface by hand. The potentials have no explicit long-range electrostatics. PET-MAD's energies favour large dipoles more than r²SCAN's do, so it probably exaggerates differences between layers. The slab's free faces can set its gap. The melt's height is fixed by an assumed volume for each oxide, which the added thickness mostly repeats.", "note": "This is one small glass. Its step scatters from glass to glass by 0.6 to 1.2 V, depending on the layer, so only the mean of many is a prediction. A state's shares are of its weight inside VASP's PAW spheres, and another division would give other shares.", "zero_of_the_shifts": "The blank only adds HfO₂ to HfO₂, which should shift nothing, yet its vacuum step lies 0.26 ± 0.05 V from that of the stack with no layer, for an unknown cause. So the zero of these shifts is unsure by about that much, and those from the blank were mostly more negative than the measured ones.", "threshold_shift_of_all_cells_V": {"mean": 0.003, "standard_error": 0.075, "cells": 128, "mean_from_the_stack_with_no_layer": 0.268}, "r2SCAN": {"vacuum_step_hafnia_less_silica_eV": -2.475, "slab_gap_eV": 3.582, "highest_filled_state_shares": {"Si": 0.01, "O": 0.97, "Hf": 0.0, "Yb": 0.02, "Ta": 0.0}, "lowest_empty_state_shares": {"Si": 0.0, "O": 0.14, "Hf": 0.86, "Yb": 0.0, "Ta": 0.0}, "threshold_shift_V": 0.875, "largest_force_left_eV_per_angstrom": 0.255, "dopants": {"Ta": {"effective_coordination_number": 4.35, "oxygen_bond_angstrom": 1.906, "share_of_its_oxygens_on_Si": 0.5, "share_of_its_oxygens_on_Hf": 0.1}, "Yb": {"effective_coordination_number": 4.94, "oxygen_bond_angstrom": 2.189, "share_of_its_oxygens_on_Si": 0.48, "share_of_its_oxygens_on_Hf": 0.4}}, "Si_O_Si_bridges": 41, "oxygens_on_one_Si": 14, "O_O_bonds": 0}, "structure_from_the_learned_potentials": {"cell_angstrom": [10.5, 10.5, 29.0], "elements": "Si Si Si Si O Si O O O O O O O O Si O Si O O O O Si Si O Si O Si Si O Si O Si O O Si O O Si Si O Si O O O Si O Si O O O O O O O O Si O O O Si O O O O O O Si O O O Si O O O O Hf Hf Hf O O Hf O Hf O Hf O O Hf O O Hf Hf O O Hf Hf O O Hf Hf O O O O Hf O O Hf O Hf O O Hf O O O O O O O Hf O O O O Hf Hf O O O O O Hf Hf O O O O O O O O Hf Hf Yb Ta O O Yb O Yb Yb O O O O Yb Ta O O O Yb O O O O", "tags": "1011010101001010100110011001000000101001000111001101111100101101010111101222222221111221111221211111112211122121212122121112112122111222121222221111111111111111111111", "positions_angstrom": [[2.456, 10.02, 14.579], [0.029, 0.477, 6.143], [3.227, 2.223, 11.541], [1.461, 0.868, 9.762], [0.359, 4.674, 5.504], [0.263, 2.339, 12.069], [9.82, 3.483, 7.526], [7.263, 4.681, 11.533], [0.684, 6.24, 7.714], [2.108, 9.072, 15.972], [0.181, 1.954, 5.492], [3.672, 9.9, 7.795], [10.003, 7.596, 9.906], [10.15, 7.222, 5.515], [4.721, 3.785, 9.442], [7.643, 7.976, 5.593], [10.29, 6.229, 9.058], [6.54, 6.491, 7.391], [8.519, 3.264, 5.223], [5.432, 10.354, 9.986], [9.281, 9.016, 12.15], [5.299, 6.483, 8.403], [2.772, 0.63, 7.194], [6.994, 6.421, 13.995], [7.284, 3.228, 10.835], [7.267, 3.893, 7.445], [9.726, 9.904, 8.664], [2.072, 6.238, 13.843], [4.418, 3.445, 7.894], [9.18, 8.419, 6.02], [9.658, 9.838, 5.344], [4.358, 3.107, 6.324], [4.987, 6.878, 5.312], [2.139, 1.494, 8.422], [0.199, 5.209, 11.738], [1.559, 10.446, 6.352], [5.387, 8.096, 12.409], [0.732, 6.16, 6.084], [6.57, 6.749, 5.803], [5.155, 7.962, 9.025], [3.713, 6.039, 5.975], [9.44, 8.628, 7.639], [3.912, 6.239, 7.579], [5.931, 2.914, 10.0], [4.365, 9.357, 9.358], [2.805, 7.385, 12.965], [8.556, 4.02, 8.4], [9.779, 0.637, 7.588], [4.421, 2.032, 12.643], [9.673, 6.376, 12.164], [2.232, 6.563, 5.582], [0.392, 1.797, 10.55], [5.237, 5.35, 9.571], [8.556, 10.101, 9.698], [8.46, 3.158, 9.737], [9.171, 7.67, 11.314], [7.074, 5.351, 5.152], [8.817, 5.601, 8.723], [10.044, 3.774, 12.02], [9.993, 3.36, 5.915], [0.581, 5.313, 10.162], [2.752, 0.872, 10.792], [3.708, 4.437, 5.627], [0.735, 9.979, 9.374], [3.584, 1.677, 6.235], [1.481, 5.24, 12.71], [7.146, 3.866, 5.821], [3.494, 3.415, 10.467], [3.452, 8.847, 10.752], [7.342, 1.947, 11.832], [3.796, 8.49, 12.317], [5.812, 2.971, 5.59], [10.026, 3.016, 18.733], [0.74, 6.704, 23.795], [7.744, 6.704, 23.788], [4.243, 0.085, 22.317], [5.993, 2.75, 23.418], [7.743, 0.087, 22.319], [5.993, 4.22, 22.025], [9.495, 6.749, 21.832], [9.492, 2.75, 23.424], [7.08, 10.392, 13.247], [4.578, 1.278, 16.571], [7.698, 0.182, 20.167], [9.317, 1.508, 19.809], [5.994, 6.748, 21.832], [9.494, 4.221, 22.034], [2.681, 7.028, 19.684], [5.908, 0.917, 15.113], [4.154, 5.695, 20.19], [7.841, 9.546, 17.946], [7.744, 5.335, 22.315], [7.739, 3.898, 23.845], [0.802, 6.27, 20.023], [0.743, 5.337, 22.32], [5.92, 1.302, 19.637], [1.546, 1.049, 17.823], [10.386, 0.34, 15.858], [8.079, 4.178, 18.233], [2.564, 0.608, 19.535], [9.482, 5.692, 17.921], [1.912, 2.569, 12.53], [2.49, 1.501, 21.835], [2.492, 9.473, 22.034], [10.216, 2.157, 16.83], [0.639, 0.492, 20.244], [0.974, 3.527, 16.046], [0.741, 0.088, 22.32], [5.995, 1.498, 21.835], [6.004, 6.448, 19.494], [2.489, 6.752, 21.837], [6.554, 3.379, 14.135], [4.243, 5.336, 22.316], [4.914, 7.177, 15.64], [4.245, 6.702, 23.79], [9.906, 8.463, 18.286], [9.492, 9.472, 22.029], [4.244, 3.895, 23.843], [4.37, 0.045, 20.283], [5.994, 9.47, 22.028], [3.747, 8.007, 16.914], [2.269, 9.158, 18.861], [2.34, 6.578, 17.726], [0.742, 1.455, 23.795], [4.149, 1.796, 18.56], [9.41, 6.894, 19.545], [2.493, 2.749, 23.42], [7.89, 5.518, 20.13], [7.741, 9.146, 23.845], [0.74, 9.147, 23.846], [8.525, 3.142, 16.6], [0.93, 6.68, 14.904], [0.712, 9.761, 17.4], [2.492, 8.0, 23.422], [4.244, 9.144, 23.844], [0.743, 3.898, 23.848], [1.221, 9.896, 13.622], [7.743, 1.455, 23.794], [9.359, 0.476, 18.071], [4.242, 1.453, 23.789], [2.493, 4.222, 22.031], [9.492, 1.501, 21.838], [5.993, 7.998, 23.418], [9.492, 7.999, 23.418], [6.012, 9.108, 14.772], [6.191, 1.778, 13.424], [6.359, 5.192, 17.996], [2.902, 0.978, 15.224], [2.549, 3.106, 14.665], [3.789, 9.591, 13.63], [9.666, 10.155, 13.866], [7.122, 9.798, 11.111], [6.367, 0.5, 17.885], [7.478, 2.695, 19.512], [4.332, 3.14, 15.793], [7.693, 9.103, 16.088], [0.792, 5.597, 16.653], [6.414, 6.247, 12.301], [4.573, 7.718, 18.735], [4.589, 9.718, 16.45], [10.0, 1.534, 13.18], [5.278, 5.095, 14.923], [7.545, 7.532, 11.079], [7.466, 7.898, 19.115], [3.023, 5.24, 14.751], [4.9, 5.349, 12.804]]}, "structure_after_r2SCAN": {"cell_angstrom": [10.5, 10.5, 29.0], "elements": "Si Si Si Si O Si O O O O O O O O Si O Si O O O O Si Si O Si O Si Si O Si O Si O O Si O O Si Si O Si O O O Si O Si O O O O O O O O Si O O O Si O O O O O O Si O O O Si O O O O Hf Hf Hf O O Hf O Hf O Hf O O Hf O O Hf Hf O O Hf Hf O O Hf Hf O O O O Hf O O Hf O Hf O O Hf O O O O O O O Hf O O O O Hf Hf O O O O O Hf Hf O O O O O O O O Hf Hf Yb Ta O O Yb O Yb Yb O O O O Yb Ta O O O Yb O O O O", "tags": "1011010101001010100110011001000000101001000111001101111100101101010111101222222221111221111221211111112211122121212122121112112122111222121222221111111111111111111111", "positions_angstrom": [[2.345, 10.1, 14.332], [0.029, 0.477, 6.143], [3.187, 2.205, 11.462], [1.444, 0.829, 9.733], [0.359, 4.674, 5.504], [0.194, 2.29, 12.004], [9.82, 3.483, 7.526], [7.208, 4.636, 11.495], [0.684, 6.24, 7.714], [2.023, 9.13, 15.715], [0.181, 1.954, 5.492], [3.672, 9.9, 7.795], [10.019, 7.568, 9.897], [10.15, 7.222, 5.515], [4.696, 3.795, 9.427], [7.643, 7.976, 5.593], [10.303, 6.207, 9.05], [6.54, 6.491, 7.391], [8.519, 3.264, 5.223], [5.411, 10.359, 9.966], [9.195, 8.931, 12.101], [5.299, 6.483, 8.403], [2.772, 0.63, 7.194], [6.998, 6.356, 13.895], [7.261, 3.198, 10.776], [7.267, 3.893, 7.445], [9.726, 9.904, 8.664], [2.038, 6.292, 13.731], [4.418, 3.445, 7.894], [9.18, 8.419, 6.02], [9.658, 9.838, 5.344], [4.358, 3.107, 6.324], [4.987, 6.878, 5.312], [2.139, 1.494, 8.422], [0.217, 5.149, 11.7], [1.559, 10.446, 6.352], [5.34, 8.085, 12.324], [0.732, 6.16, 6.084], [6.57, 6.749, 5.803], [5.192, 7.977, 8.996], [3.713, 6.039, 5.975], [9.44, 8.628, 7.639], [3.912, 6.239, 7.579], [5.902, 2.903, 9.959], [4.366, 9.36, 9.295], [2.736, 7.386, 12.784], [8.556, 4.02, 8.4], [9.779, 0.637, 7.588], [4.376, 2.096, 12.574], [9.697, 6.318, 12.13], [2.232, 6.563, 5.582], [0.336, 1.728, 10.499], [5.218, 5.361, 9.584], [8.541, 10.094, 9.68], [8.465, 3.143, 9.722], [9.145, 7.585, 11.273], [7.074, 5.351, 5.152], [8.817, 5.601, 8.723], [10.013, 3.743, 11.967], [9.993, 3.36, 5.915], [0.608, 5.273, 10.134], [2.74, 0.83, 10.754], [3.708, 4.437, 5.627], [0.74, 9.931, 9.348], [3.584, 1.677, 6.235], [1.506, 5.139, 12.699], [7.146, 3.866, 5.821], [3.446, 3.422, 10.419], [3.411, 8.826, 10.621], [7.338, 1.915, 11.752], [3.748, 8.495, 12.18], [5.812, 2.971, 5.59], [10.006, 3.063, 18.382], [0.7, 6.766, 23.421], [7.703, 6.765, 23.414], [4.203, 0.146, 21.944], [5.952, 2.811, 23.044], [7.702, 0.148, 21.945], [5.952, 4.282, 21.652], [9.454, 6.81, 21.459], [9.451, 2.81, 23.051], [7.082, 10.392, 13.148], [4.44, 1.315, 16.311], [7.671, 0.238, 19.834], [9.271, 1.57, 19.449], [5.953, 6.809, 21.458], [9.453, 4.282, 21.66], [2.638, 7.06, 19.353], [5.818, 0.901, 14.957], [4.122, 5.71, 19.841], [7.812, 9.585, 17.71], [7.703, 5.396, 21.941], [7.698, 3.958, 23.472], [0.75, 6.235, 19.725], [0.703, 5.398, 21.947], [5.872, 1.366, 19.291], [1.532, 1.088, 17.527], [10.376, 0.333, 15.625], [8.073, 4.199, 17.856], [2.529, 0.661, 19.23], [9.445, 5.717, 17.603], [1.846, 2.525, 12.42], [2.449, 1.562, 21.462], [2.451, 9.534, 21.66], [10.223, 2.173, 16.493], [0.595, 0.523, 19.893], [0.944, 3.538, 15.73], [0.7, 0.148, 21.947], [5.954, 1.559, 21.461], [5.96, 6.456, 19.113], [2.448, 6.813, 21.463], [6.561, 3.39, 14.058], [4.202, 5.397, 21.943], [4.905, 7.267, 15.43], [4.204, 6.763, 23.417], [9.852, 8.497, 18.051], [9.451, 9.533, 21.655], [4.203, 3.956, 23.47], [4.34, 0.089, 19.932], [5.953, 9.531, 21.654], [3.649, 8.06, 16.63], [2.236, 9.189, 18.572], [2.243, 6.648, 17.447], [0.702, 1.516, 23.422], [4.112, 1.887, 18.291], [9.364, 6.901, 19.217], [2.452, 2.81, 23.047], [7.825, 5.53, 19.768], [7.701, 9.207, 23.472], [0.699, 9.208, 23.472], [8.521, 3.136, 16.275], [0.825, 6.77, 14.688], [0.668, 9.787, 17.17], [2.451, 8.061, 23.048], [4.203, 9.205, 23.471], [0.702, 3.959, 23.474], [1.111, 9.964, 13.379], [7.702, 1.516, 23.421], [9.336, 0.502, 17.772], [4.201, 1.514, 23.416], [2.452, 4.283, 21.658], [9.452, 1.562, 21.465], [5.952, 8.059, 23.044], [9.451, 8.06, 23.045], [5.948, 9.16, 14.61], [6.173, 1.816, 13.312], [6.34, 5.232, 17.562], [2.814, 1.064, 14.966], [2.568, 3.256, 14.398], [3.706, 9.615, 13.452], [9.517, 10.135, 13.737], [7.103, 9.727, 11.048], [6.316, 0.495, 17.609], [7.446, 2.728, 19.125], [4.299, 3.198, 15.59], [7.691, 9.148, 15.857], [0.773, 5.589, 16.362], [6.347, 6.198, 12.223], [4.51, 7.714, 18.418], [4.464, 9.772, 16.26], [9.89, 1.536, 13.127], [5.311, 5.138, 14.913], [7.523, 7.434, 11.007], [7.405, 7.903, 18.805], [2.965, 5.399, 14.766], [4.83, 5.319, 12.812]]}, "run_times": ["melt and quench of 2 cells with the learned potential PET-MAD, 64 runs (166 atoms): 2,061 to 5,567 s each on 4 vCPUs (AMD EPYC, Intel Xeon).", "r²SCAN relaxation in VASP, 128 runs (166 atoms): 935 to 7,889 s each on 16 vCPUs (AMD EPYC, Intel Xeon).", "HSE06 single point in VASP, 4 runs (166 atoms): 1,552 to 1,945 s each on 16 vCPUs (AMD EPYC)."]}